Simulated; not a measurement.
{"formula": "Ca3In2As4", "space_group": "C2/c", "property": "band gap", "method": {"name": "HSE06, without phonons or spin–orbit coupling, but for the values that name the coupling", "program": "dft", "known_error": "In our tests on 150 semiconductors to which it gave 1 to 4 eV, HSE06 missed the measured gap by 0.3 eV on average, and was up to about 1 eV too narrow in ionic ones."}, "caution": "The crystal's structure or ground state is in some doubt; see the notes after the results.", "structure": {"cell": {"a": 13.192, "b": 10.346, "c": 6.996, "beta": 91.88}, "sites": [["Ca", "4e", 0, 0.0971, 0.25], ["Ca", "8f", 0.1231, 0.3771, 0.0083], ["In", "8f", 0.1983, 0.1246, 0.5962], ["As", "8f", 0.1041, 0.3359, 0.4596], ["As", "8f", 0.1459, 0.0994, 0.9501]], "relaxed_in": "r²SCAN+rVV10", "starting_structure": "a guess, made by putting other elements into another crystal's structure, and relaxing or resizing it with learned potentials"}, "values": {"band_gap_eV": 1.31, "gap_type": "direct", "valence_top_at": "Γ", "conduction_bottom_at": "Γ", "least_direct_gap_eV": 1.31, "band_gap_with_spin_orbit_eV": 1.28}, "ground_state": {"method": "r²SCAN+rVV10", "program": "dft", "energy_above_hull_meV_per_atom": 55, "band_gap_eV": 1.12, "magnetic_order": "none"}, "notes_on_the_results": {"notes": ["The gap with spin–orbit coupling is HSE06's, less the 0.03 eV that the coupling takes from the gap in r²SCAN on this structure.", "The remaining notes are on the crystal's structure and ground state.", "The crystal lies 55 meV per atom above another structure of this formula, one from the Materials Project in space group Pnnm."]}, "run_times": {"this_property": ["HSE06 single point with band energies (18 atoms, 36 k-points, bands at 5 k-points): 54 s on 32 vCPUs (Intel Xeon).", "r²SCAN single point (18 atoms, 24 k-points): 22 s on 4 vCPUs (Intel Xeon).", "r²SCAN single point (18 atoms, 90 k-points): 16 s on 16 vCPUs (Intel Xeon).", "r²SCAN single point with band energies, 2 runs (18 atoms, 24 k-points): 13 s (bands at 20 k-points) and 25 s (bands at 64 k-points) on 16 vCPUs (Intel Xeon).", "r²SCAN+SOC single point with band energies (18 atoms, 24 k-points, with a search for the band edges over many further k-points): 44 s on 16 vCPUs (Intel Xeon).", "Together these used 56 vCPU-minutes.", "Of these, the runs added for a study of the band edges with spin–orbit coupling (methods run: r²SCAN, r²SCAN+SOC) used 28 vCPU-minutes.", "A calculation may also rest on runs that weren't added for it."]}}